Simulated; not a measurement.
{"formula": "GeS2", "space_group": "P4_2/nmc", "property": "point defect", "of": {"defect": "Yb on Ge's site"}, "method": {"name": "HSE06 supercell at one k-point, with the atoms held where r²SCAN+rVV10 left them after a search in PBEsol, and corrected for its size", "program": "VASP 6.6.1, with our DFT code for the band gap and the permittivities, and pydefect 0.10.1 for the correction", "known_error": "Levels of a 4f shell weren't checked against measurement, but in r²SCAN Eu's lay 1.1 and 2.9 eV nearer the valence band, in two crystals, than an empirical model of spectra puts them."}, "notes": ["Charges from 0 to −2 were calculated, in a supercell of 48 atoms whose images lie 9.8 Å apart. There, at one mean-value k-point, away from Γ, VASP relaxed eleven defect structures with PBEsol, and then, with r²SCAN+rVV10, the best at each charge that the defect held. A relaxation stops, often at its first step in the second functional, once it is predicted to gain under 4 meV more in the first or 8 meV in the second, and that gain is counted. One that runs out of steps may have up to 50 meV left. The size correction (after Kumagai and Oba) uses a static permittivity of 5.2 to 10.1 by axis.", "Each charge's spin was chosen at a k-point that splits degenerate levels, and in PBEsol unless another came close there, so a higher one may be the true one. Only the nearest neighbours are listed, so longer bonds may be left out.", "The remaining notes are on the crystal's structure and ground state.", "A real form can lie above another if it is made at high pressure or temperature. DFT can also misrank two forms, as r²SCAN puts rutile above anatase, and hcp Co above bcc.", "The gap in r²SCAN+rVV10 is typically 20 to 30% too narrow, by our tests."], "caution": "The crystal's structure or ground state is in some doubt; see the notes after the results.", "values": {"host_band_gap_eV": 2.26, "stable_charges": [0, -1], "further_charges_may_be_stable": true, "transition_levels": [{"charges": "0/-1", "above_valence_band_eV": null, "below_conduction_band_eV": null}]}, "structure": {"origin_choice": 2, "cell": {"a": 3.476, "c": 11.006}, "sites": [["Ge", "2a", 0.75, 0.25, 0.75], ["S", "4d", 0.25, 0.25, 0.1221]], "relaxed_in": "r²SCAN+rVV10", "starting_structure": "a calculated one from the Materials Project"}, "ground_state": {"method": "r²SCAN+rVV10", "program": "our DFT code", "energy_above_hull_meV_per_atom": 26, "magnetic_order": "none"}, "notes_on_the_results": {"notes": ["VASP then ran HSE06 on three of the defect's structures and on the perfect cell, with the atoms held. Those are the states that were stable in r²SCAN or might become so, with any other spin that lay lowest in PBEsol but that neither of the two could hold, and the hybrid hasn't tested any other charge. The valence-band top is the perfect cell's highest level, moved by r²SCAN's step from its k-point to the true top, and the gap of 2.3 eV is HSE06's by our DFT code.", "As the Fermi level rises through the gap, the defect's charge goes from 0 to −1. No positive state was found to be stable in the gap.", "At a charge of −1, with one unpaired electron and 97% of the atoms' spin on one Yb, it has 6 S at 2.56 to 3.09 Å and 1 Ge at 3.11 Å, where Ge had 4 S at 2.24 Å, and lies 0.8 Å off the site. At a charge of 0, with two unpaired electrons and 56% of the atoms' spin on one Yb, it has 6 S at 2.55 to 3.03 Å and 1 Ge at 3.09 Å, where Ge had 4 S at 2.24 Å, and lies 1.0 Å off the site.", "Where Yb has a partly filled d or f shell, its levels are less sure, since its structures and spins come from semilocal functionals, and a hybrid too can misplace such a shell. Spin–orbit coupling is left out, though it is strong in the f shell of Yb. No run was made at a positive charge, since the search stops where PBEsol shows no level of the defect's own for more holes, so such a state isn't ruled out.", "At least one of VASP's SCFs in the hybrid diverged. Our script discards such an SCF and tries again, with gentler mixing or else by direct minimisation (ALGO = All), which the inputs here may not show. A retry can fail too, or end in an electronic state that isn't the lowest.", "With two or more holes, this defect may have a lower structure than the search found, since the atoms around it can then bond or move in more ways than were tried. So the values that this is likeliest to change aren't given, and the others are for the structures that were found.", "The remaining notes are on the crystal's structure and ground state.", "The crystal lies 26 meV per atom above another structure of this formula, a measured one (COD 1528803) in space group I-42d, whose strongest bonds, judged by their lengths, form a three-dimensional network."]}, "run_times": {"this_property": ["Our DFT code, r²SCAN single point, 2 runs (6 atoms): 6 s (64 k-points) and 7 s (288 k-points) on 4 vCPUs (AMD EPYC).", "Our DFT code, r²SCAN single point with band energies, 2 runs (6 atoms, 64 k-points): 7 s (bands at 21 k-points) and 8 s (bands at 67 k-points) on 4 vCPUs (AMD EPYC).", "Our DFT code, HSE06 single point with band energies (6 atoms, 98 k-points, bands at 4 k-points): 30 s on 16 vCPUs (AMD EPYC).", "Our DFT code, r²SCAN single point with band energies (6 atoms, 144 k-points, bands at 4 k-points): 6 s on 4 vCPUs (AMD EPYC).", "Our DFT code, r²SCAN DFPT Γ-point phonons, permittivity and Born charges with their ground state (6 atoms, 128 k-points, 432-point k-mesh for the density and further k-points of its own for the field's response): 29 s on 16 vCPUs (AMD EPYC).", "pydefect, finite-size charge corrections, 10 runs: 2 to 3 s each on 4 vCPUs (AMD EPYC), summing to 27 s.", "Its runs, timed or not, include those on the perfect crystal, and the semilocal search for the defect's structures."]}}